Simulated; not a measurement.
{"formula": "Sr2MoO4", "space_group": "Pbca", "property": "dielectric response", "method": {"name": "r²SCAN+U (U = 2.7 eV on Mo) finite displacements for the vibrations and the Born charges, by forces and Berry phases, and HSE06 perturbation theory for the electronic permittivity, at 0 K, in its magnetic order", "program": "dft", "known_error": "In our tests of this method on magnetic insulators in which HSE06 gave a value, most of them with a U, the electronic permittivity was typically 5% from the measured one (12 crystals, whose mean errors reached 10%), and the static one typically 7% (15, many measured at room temperature, whose mean errors reached 21%), but no tested crystal had a moment on a 4d or 5d metal."}, "notes": ["Perturbation theory here doesn't take r²SCAN with spin, so the electronic permittivity is HSE06's, on the same structure.", "The indices and the reflectance, at normal incidence, hold well below the gap and above the vibrations, and the polarisability is by Clausius and Mossotti's relation. A single permittivity is a mean over directions, and the single index and the reflectance follow from the mean electronic permittivity. The principal indices are listed lowest first, and the birefringence is their spread.", "Tensors have x along a and y in the plane of a and b, and a Born tensor is that of the atom at its site's listed position, with a row for each direction of the field. An element's sites are numbered in the structure's order.", "The listed frequencies are harmonic, at Γ and transverse, with each degenerate set given once, and a negative one is imaginary. Stability away from Γ wasn't calculated.", "The remaining notes are on the crystal's structure and ground state.", "The crystal's structure is within 0.1 Å of space group Cmce.", "The gap in r²SCAN+U may be too narrow, but a U on Mo or W can also open a gap in a crystal that is really a metal.", "r²SCAN+U can choose the wrong magnetic order, or give one to a crystal that really has none."], "caution": "Some of these results are doubtful; see the notes after them.", "values": {"static_permittivity": 19.9, "electronic_permittivity": 4.72, "ionic_permittivity": 15.2, "refractive_index": 2.17, "principal_refractive_indices": [2.064, 2.218, 2.233], "birefringence": 0.169, "reflectance_below_the_gap": 0.137, "electronic_polarisability_Å3_per_formula_unit": 13.4, "static_permittivity_tensor": [[26.8, 0, 0], [0, 13.5, 0], [0, 0, 19.5]], "electronic_permittivity_tensor": [[4.92, 0, 0], [0, 4.26, 0], [0, 0, 4.99]], "born_charges_e": [{"site": "Sr", "mean": 2.52, "tensor": [[2.4, 0, 0.07], [0.01, 2.74, 0.07], [-0.06, -0.03, 2.41]]}, {"site": "Mo", "mean": 5.22, "tensor": [[5.28, -0.16, 1.01], [-0.05, 4.88, 0.27], [1.02, 0.05, 5.51]]}, {"site": "O1", "mean": -2.49, "tensor": [[-1.81, 0, -0.14], [0, -3.78, 0.04], [-0.14, 0.14, -1.88]]}, {"site": "O2", "mean": -2.64, "tensor": [[-3.23, -0.08, -1.71], [-0.02, -1.4, -0.01], [-1.65, -0.07, -3.28]]}], "infrared_active_frequencies_cm-1": [68, 106, 107, 122, 123, 128, 130, 149, 150, 169, 186, 220, 221, 230, 238, 243, 249, 262, 293, 323, 324, 345, 362, 369, 373, 380, 410, 471, 484, 588, 589, 597, 613], "permittivity_that_each_adds": [0.0, 0.38, 1.72, 3.78, 0.03, 0.0, 0.04, 0.0, 2.1, 0.0, 0.91, 0.21, 0.36, 0.13, 0.72, 0.17, 0.0, 0.05, 0.0, 0.58, 0.01, 0.51, 0.03, 0.09, 0.09, 1.09, 0.0, 0.86, 0.0, 0.69, 0.0, 0.66, 0.01], "other_optical_frequencies_cm-1": [-3, 64, 67, 72, 73, 94, 94, 114, 116, 116, 122, 125, 132, 133, 133, 150, 167, 169, 173, 179, 188, 194, 195, 206, 223, 224, 245, 261, 294, 342, 352, 355, 361, 366, 368, 373, 379, 485, 533, 533, 597, 598, 650, 717, 718, 811, 811], "highest_polar_longitudinal_frequency_cm-1": 736}, "structure": {"cell": {"a": 5.646, "b": 12.471, "c": 5.756}, "sites": [["Sr", "8c", -0.0004, 0.1442, 0.4887], ["Mo", "4a", 0, 0, 0], ["O", "8c", -0.0011, 0.6621, 0.4638], ["O", "8c", 0.2452, 0.5112, 0.7448]], "relaxed_in": "r²SCAN+U (U = 2.7 eV on Mo)", "starting_structure": "a calculated one from the Alexandria database"}, "ground_state": {"method": "r²SCAN+U", "program": "dft", "energy_above_hull_meV_per_atom": 0, "magnetic_order": "antiferromagnetic"}, "notes_on_the_results": {"notes": ["Of the 15.2 that the ions add to the mean permittivity, 3.78 comes from the vibration at 122 cm⁻¹ (kinetic energy 51% Sr, 31% O and 18% Mo), 2.10 from that at 150 cm⁻¹ (47% Sr, 30% Mo and 22% O) and 1.72 from that at 107 cm⁻¹ (83% Sr and 11% O).", "The lowest optical vibration's kinetic energy is 71% O and 29% Sr, and the highest one's 100% O.", "The lowest frequency is too near zero to tell whether the crystal would distort, since for such a vibration a real one under 28 cm⁻¹ can't be told from an imaginary one.", "By site, the lowest vibration's kinetic energy is 49% O1, 29% Sr and 22% O2.", "Where the gap without exact exchange is narrow or closed, as it is here, HSE06's electronic permittivity can be far off.", "The structure's symmetry forbids piezoelectricity.", "For comparison, the crystal was relaxed again and calculated wholly in PBEsol, with a U of 4.38 eV on Mo. Its volume there is 1.7% smaller. Its gap on the k-mesh is then 1.17 eV. That gives a mean electronic permittivity of 5.01 and a static one of 20.1, with the lowest vibration at 23 cm⁻¹. That relaxation, and any run in PBEsol with phonons or Berry phases, count in this record's times, but not in its values.", "The remaining notes are on the crystal's structure and ground state.", "Against the structure on which the magnetic orders were first compared, the lowest one's relaxation strains the crystal by up to 1.9% and shifts atoms by up to 0.06 Å."]}, "run_times": {"this_property": ["r²SCAN+U finite-difference Γ-point phonons with their ground state (28 atoms, 60 k-points, spin-polarised): 64 min on 16 vCPUs (AMD EPYC).", "r²SCAN+U single point with Berry-phase polarisation, 22 runs (28 atoms, 147 k-points, spin-polarised): 3.4 to 14 min each on 16 vCPUs, summing to 2.9 h.", "HSE06 single point (28 atoms, 18 k-points, spin-polarised): 12 min on 16 vCPUs (AMD EPYC).", "HSE06 DFPT permittivity and Born charges with their ground state (28 atoms, 18 k-points, spin-polarised): 48 min on 32 vCPUs (AMD EPYC).", "PBEsol+U single point, 2 runs (28 atoms, 24 k-points, spin-polarised): 25 to 31 s each on 4 vCPUs (AMD EPYC).", "PBEsol+U search for the lowest filling of the orbitals (28 atoms, 8 k-points, spin-polarised, light settings): 2.8 min on 4 vCPUs (AMD EPYC).", "PBEsol+U relaxation, 2 runs (28 atoms, spin-polarised): 30 s (100 k-points, 2 steps) and 31 s (24 k-points, 9 steps) on 16 vCPUs (AMD EPYC).", "PBEsol+U single point with band energies, 4 runs (28 atoms, 100 k-points, spin-polarised): from 24 s (bands at 10 k-points) to 45 s (bands at 77 k-points) on 16 vCPUs (AMD EPYC), summing to 2.2 min.", "PBEsol+U DFPT Γ-point phonons, permittivity and Born charges with their ground state (28 atoms, 60 k-points, 240-point k-mesh for the field's response in a reduced basis, spin-polarised): 60 min on 16 vCPUs (AMD EPYC).", "Together these used 109 vCPU-hours."]}}